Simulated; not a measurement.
{"formula": "Nb12WO33", "space_group": "C2", "property": "band gap under pressure", "method": {"name": "r²SCAN, from cells of slightly less and more volume with the shape and atoms relaxed, at 0 K", "program": "dft", "known_error": "In our tests of r²SCAN on nine mostly stiff crystals without moments, the gap's dE/d ln V was on average 1.0 eV from the measured one and its dE/dP 7 meV per GPa, though a soft crystal's error per GPa can be many times that."}, "notes": ["The slopes leave out spin–orbit coupling, which can change them.", "The remaining notes are on the crystal's structure and ground state.", "The gap in r²SCAN is typically 20 to 30% too narrow, by our tests."], "structure": {"cell": {"a": 22.432, "b": 3.822, "c": 17.837, "beta": 123.4}, "sites": [["Nb", "4c", 0.035, 0.0085, 0.2867], ["Nb", "4c", 0.0828, -0.0323, 0.619], ["Nb", "4c", 0.1311, 0.5122, 0.2324], ["Nb", "4c", 0.1333, 0.9962, 0.9543], ["Nb", "4c", 0.2011, 0.0061, 0.5262], ["Nb", "4c", 0.248, 0.5003, 0.1375], ["W", "2a", 0, 0.2537, 0], ["O", "2b", 0, -0.0071, 0.5], ["O", "4c", 0.0241, 0.0035, 0.6735], ["O", "4c", 0.0338, 0.5079, 0.0986], ["O", "4c", 0.0496, 0.0037, 0.8442], ["O", "4c", 0.0496, 0.5077, 0.2708], ["O", "4c", 0.072, 1.0018, 0.0137], ["O", "4c", 0.0903, 0.494, 0.6313], ["O", "4c", 0.1055, 0.0087, 0.2316], ["O", "4c", 0.1223, 0.007, 0.4038], ["O", "4c", 0.1479, 0.0019, 0.5749], ["O", "4c", 0.1494, 0.5006, 0.9908], ["O", "4c", 0.1748, -0.0022, 0.7504], ["O", "4c", 0.1793, 0.5054, 0.1763], ["O", "4c", 0.1969, 0.0029, 0.9189], ["O", "4c", 0.2067, 0.5074, 0.349], ["O", "4c", 0.2218, 0.5063, 0.5195], ["O", "4c", 0.2243, 1.0013, 0.1029]], "relaxed_in": "r²SCAN", "starting_structure": "a calculated one from the Materials Project"}, "values": {"gap_slope_with_pressure_meV_per_GPa": 10.8, "gap_slope_with_log_volume_eV": -1.83, "least_direct_gap_slope_with_log_volume_eV": -1.75, "hydrostatic_bulk_modulus_GPa": 170}, "ground_state": {"method": "r²SCAN", "program": "dft", "energy_above_hull_meV_per_atom": 0, "band_gap_eV": 2.5, "band_gap_with_spin_orbit_eV": 2.5, "magnetic_order": "none"}, "notes_on_the_results": {"notes": ["With 2% less and more volume (steps of 0.02 in ln V), and the shape and atoms relaxed, the pressure changes by +3.54 and −3.26 GPa, which is a bulk modulus of 170 GPa. Each 1% of volume changes a by 0.35%, b by 0.29% and c by 0.36%, and the angles too.", "The r²SCAN gap changes by +35 meV when squeezed and by −39 meV when stretched, so dE/d ln V is −1.83 eV and dE/dP is 10.8 meV per GPa.", "The least direct gap changes by +35 meV when squeezed and by −35 meV when stretched, so its dE/d ln V is −1.75 eV and its dE/dP is 10.3 meV per GPa."]}, "run_times": {"this_property": ["r²SCAN relaxation in a fixed cell, 7 runs (46 atoms, 80 k-points): from 1.9 min (4 steps) to 5.2 min (11 steps) on 16 vCPUs (AMD EPYC), summing to 24 min.", "r²SCAN single point with band energies, 3 runs (46 atoms, 24 k-points, bands at 33 k-points): 37 to 42 s each on 16 vCPUs (AMD EPYC), summing to 1.9 min.", "Together these used 7.0 vCPU-hours."]}}